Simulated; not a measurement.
{"material": "Rh3P2", "space_group": "P-4m2 (115)", "method": "Plane-wave PAW DFT in our DFT code, on a perfect, fully ordered crystal, which may really be disordered, or stable only at another pressure or temperature. The main method, r²SCAN, relaxed it at 0 K within its space group, and searched its primitive cell for a lower electronic or magnetic state. Its Fermi surface is in r²SCAN, PBEsol, LAK (the meta-GGA of Lebeda, Aschebrock and Kümmel), HSE06 and r²SCAN with spin–orbit coupling, all from that structure and any moments, with no further search. Spin–orbit coupling is left out unless it's named. The interpolated bands were cut into sheets at a row of energies, for a thermal mean at 295 K, and Chambers's formula was summed over the electrons' semiclassical orbits on them, without magnetic breakdown. Except in any section on phonons, the scattering isn't calculated. Every state is assumed to have either the same mean free path λ or the same relaxation time, whose size then cancels from the weak-field Hall coefficient.", "definitions": "The Hall tensor R is that of E = (R B) × J, and is negative for electrons. Its mean is a third of its trace. The Hall density is 1/|eR|, from that mean, and counts the carriers only for a single round pocket. ρλ is the resistivity times an equal path, and its mean is that of the mean conductivity. The Hall mobility is the size of the mean R over the mean resistivity, so in an anisotropic metal it mixes directions. It's left out where the anisotropy is extreme, or puts it above the mobility for every choice of axes. The ballistic conductance is per area of the named plane. x lies along a, y in the plane of a and b, and z at right angles to both.", "tests": "Our tests, as shares of a Hall tensor's largest component (or of 0.5e-10 m³/C, if that is more), for assumed scattering: in the main method, finer meshes and sheets moved about 4,000 metals' tensors at 0 K by a median 0.3%, about one in 100 by over 10%, and the worst by 56%. Our own sum over the triangles stands in for the orbits where the usual sheets failed, where ρλ differs over tenfold between directions, or where the tensors at 0 and 295 K lie very far apart. In PBEsol, VASP with BoltzTraP2 repeated 131 cells of up to 8 atoms within a median 2.5% for equal paths and 5% for equal times, though a tenth were over about 20% off, and the worst 73%. The finer settings moved the mean transverse magnetoresistance at 100 T nm by a median 0.3% of itself and up to 20%, where it's over 0.001%. HSE06's k-mesh is twice as coarse as the others', and neither it nor the phonons' meshes were tested.", "lab_check": "Our Hall coefficients missed their lab check, which was fixed beforehand for equal paths. In 15 nonmagnetic compounds at room temperature, two of them silicides and none an aluminide, the main method's differed from the measured ones by a median 59%, with one sign wrong, and 5 of 14 elements' signs were wrong too. For equal times the compounds' differed by 57%, with no sign wrong. With the phonons' own scattering they differed by 39%, with no sign wrong, in the 14 that gave a value. Most of the measurements are of films or were read off figures, and three doubtful ones were left out. Other studies of three of our worst misses, which we looked for only afterwards, differ from those used by up to tenfold and lie nearer to ours, so these figures may overstate our errors up to twofold.", "series": ["The P–Rh system: Hall coefficients"], "doubts": ["Some of these results are doubtful; see the notes after them."], "with_the_phonons'_scattering": {"method": "The linearised Boltzmann equation was solved at 295 K, at each functional's own 0 K lattice and without spin–orbit coupling, with harmonic phonons and their couplings from density-functional perturbation theory. It leaves out thermal expansion, anharmonicity, defects and all other scattering. The mean free path is ρλ over the resistivity, averaged over three axes.", "no_result": {"r²SCAN": "Its harmonic phonons have imaginary modes, of up to 6.6i meV, beside which the scattering has no converged value."}}, "Hall_coefficient_at_295_K_for_assumed_scattering_1e-10_m3_C": {"r²SCAN": {"equal_mean_free_paths": {"field along a": 1.29, "field along c": -0.26, "mean": 0.777}, "equal_relaxation_times": {"field along a": 0.608, "field along c": -1.0, "mean": 0.07}}, "PBEsol": {"equal_mean_free_paths": {"field along a": 1.18, "field along c": 0.08, "mean": 0.812}, "equal_relaxation_times": {"field along a": 0.007, "field along c": -0.617, "mean": -0.201}}, "LAK": {"equal_mean_free_paths": {"field along a": 1.36, "field along c": -0.386, "mean": 0.775}, "equal_relaxation_times": {"field along a": 1.02, "field along c": -1.15, "mean": 0.296}}, "HSE06": {"equal_mean_free_paths": {"field along a": 1.26, "field along c": -1.26, "mean": 0.42}, "equal_relaxation_times": {"field along a": 1.45, "field along c": -2.05, "mean": 0.287}}, "r²SCAN with spin–orbit coupling": {"equal_mean_free_paths": {"field along a": 1.24, "field along c": -0.339, "mean": 0.712}, "equal_relaxation_times": {"field along a": 0.677, "field along c": -1.07, "mean": 0.093}}}, "its_mean_for_equal_paths": {"sign": "All 5 methods with a value have it positive, though they share that assumption.", "range_across_methods_1e-10_m3_C": 0.392, "as_percent_of_their_mean_size": 56.0, "equal_times_give_the_opposite_sign_in": ["PBEsol"]}, "from_that_mean": {"r²SCAN": {"sign": "as of holes", "Hall_density_1e22_per_cm3": 8.04, "Hall_density_per_atom": 1.12, "Hall_mobility_for_each_nm_of_path_cm2_V_s": 0.505}, "LAK": {"sign": "as of holes", "Hall_density_1e22_per_cm3": 8.05, "Hall_density_per_atom": 1.12, "Hall_mobility_for_each_nm_of_path_cm2_V_s": 0.499}, "HSE06": {"sign": "as of holes", "Hall_density_1e22_per_cm3": 14.9, "Hall_density_per_atom": 2.06, "Hall_mobility_for_each_nm_of_path_cm2_V_s": 0.263}, "r²SCAN with spin–orbit coupling": {"sign": "as of holes", "Hall_density_1e22_per_cm3": 8.76, "Hall_density_per_atom": 1.22, "Hall_mobility_for_each_nm_of_path_cm2_V_s": 0.459}}, "by_band_in_r²SCAN_for_equal_paths": {"about": "The bands near the Fermi level, upwards in energy, but for those with next to no part. Two that a screw axis sticks together on a face of the zone count as one.", "bands": [{"percent_of_the_conductivity": 4.5, "part_of_the_mean_Hall_coefficient_1e-10_m3_C": 1.12}, {"percent_of_the_conductivity": 94.0, "part_of_the_mean_Hall_coefficient_1e-10_m3_C": -0.012}, {"percent_of_the_conductivity": 1.6, "part_of_the_mean_Hall_coefficient_1e-10_m3_C": -0.336}]}, "magnetoresistance": {"about": "The rise of the resistivity in a field, in % and to no finer than 0.001, for equal paths. It depends only on the field times the path. A mean is over fields and currents along x, y and z. These values have no lab check.", "transverse_mean": {"r²SCAN": {"100 T nm": 0.58, "1000 T nm": 24.0}, "PBEsol": {"100 T nm": 0.61, "1000 T nm": 25.0}, "LAK": {"100 T nm": 0.56, "1000 T nm": 23.0}, "HSE06": {"100 T nm": 0.49, "1000 T nm": 19.0}, "r²SCAN with spin–orbit coupling": {"100 T nm": 0.58, "1000 T nm": 23.0}}, "longitudinal_mean": {"r²SCAN": {"100 T nm": 0.27, "1000 T nm": 10.0}, "PBEsol": {"100 T nm": 0.3, "1000 T nm": 10.0}, "LAK": {"100 T nm": 0.24, "1000 T nm": 9.8}, "HSE06": {"100 T nm": 0.24, "1000 T nm": 9.7}, "r²SCAN with spin–orbit coupling": {"100 T nm": 0.26, "1000 T nm": 9.9}}, "in_r²SCAN_at_100_T_nm": {"field along x": {"current along x": 0.34, "current along y": 0.59, "current along z": 0.56}, "field along y": {"current along x": 0.59, "current along y": 0.34, "current along z": 0.56}, "field along z": {"current along x": 0.58, "current along y": 0.58, "current along z": 0.12}}}, "Fermi_surface": {"r²SCAN": {"rho_lambda_1e-16_ohm_m2": {"along a": 16.5, "along c": 13.5, "mean": 15.4}, "mean_speed_1e5_m_s": 4.28, "ballistic_conductance_1e15_S_m2": {"(001)": 0.537, "(100)": 0.484, "(110)": 0.464, "(101)": 0.477, "(111)": 0.466}}, "PBEsol": {"rho_lambda_1e-16_ohm_m2": {"along a": 16.3, "along c": 13.2, "mean": 15.1}, "mean_speed_1e5_m_s": 3.98, "ballistic_conductance_1e15_S_m2": {"(001)": 0.552, "(100)": 0.492, "(110)": 0.47, "(101)": 0.483, "(111)": 0.474}}, "LAK": {"rho_lambda_1e-16_ohm_m2": {"along a": 16.4, "along c": 14.0, "mean": 15.5}, "mean_speed_1e5_m_s": 4.41, "ballistic_conductance_1e15_S_m2": {"(001)": 0.522, "(100)": 0.481, "(110)": 0.463, "(101)": 0.477, "(111)": 0.462}}, "HSE06": {"rho_lambda_1e-16_ohm_m2": {"along a": 16.7, "along c": 14.6, "mean": 15.9}, "mean_speed_1e5_m_s": 5.25, "ballistic_conductance_1e15_S_m2": {"(001)": 0.502, "(100)": 0.476, "(110)": 0.448, "(101)": 0.467, "(111)": 0.448}}, "r²SCAN with spin–orbit coupling": {"rho_lambda_1e-16_ohm_m2": {"along a": 16.6, "along c": 13.7, "mean": 15.5}, "mean_speed_1e5_m_s": 4.22, "ballistic_conductance_1e15_S_m2": {"(001)": 0.531, "(100)": 0.481, "(110)": 0.46, "(101)": 0.475, "(111)": 0.462}}}, "at_0_K": {"Hall_coefficient_1e-10_m3_C": {"r²SCAN": {"equal_mean_free_paths": {"field along a": 1.32, "field along c": -0.162, "mean": 0.829}, "equal_relaxation_times": {"field along a": 0.624, "field along c": -1.02, "mean": 0.076}}}, "largest_change_of_a_component_with_finer_meshes_and_sheets_in_r²SCAN": {"equal_mean_free_paths": {"1e-10_m3_C": 0.003, "percent_of_the_largest_component": 0.2}, "equal_relaxation_times": {"1e-10_m3_C": 0.002, "percent_of_the_largest_component": 0.2}}}, "copper_calculated_likewise": {"Hall_coefficient_at_295_K_1e-10_m3_C": {"with_the_phonons'_scattering": {"r²SCAN": -0.399, "PBEsol": -0.389, "RPBE": -0.477}, "equal_mean_free_paths": {"r²SCAN": -0.357, "PBEsol": -0.358, "LAK": -0.35, "HSE06": -0.375}, "equal_relaxation_times": {"r²SCAN": -0.452, "PBEsol": -0.453, "LAK": -0.444, "HSE06": -0.472}}, "transverse_magnetoresistance_at_100_T_nm_percent": {"r²SCAN": 0.027, "PBEsol": 0.027, "LAK": 0.027, "HSE06": 0.028}}, "structure_in_r²SCAN": {"conventional_cell": {"lengths_A": [3.3455, 3.3455, 6.204], "angles_deg": [90.0, 90.0, 90.0]}, "primitive_vectors_A": [[3.3455, 0.0, 0.0], [0.0, 3.3455, 0.0], [0.0, 0.0, 6.204]], "fractional_sites": [["Rh", 0.0, 0.0, 0.0], ["Rh", 0.0, 0.5, 0.3684], ["Rh", 0.5, 0.0, 0.6316], ["P", 0.0, 0.5, 0.744], ["P", 0.5, 0.0, 0.256]]}, "notes_on_the_results": {"doubts": ["Its lattice has imaginary harmonic phonons at 295 K in r²SCAN, of up to 6.6i meV. Whether the real crystal keeps this structure wasn't calculated."]}, "run_times": ["r²SCAN relaxation of the crystal, with a search for lower electronic states, in our DFT code (5 atoms): 61 s on 32 vCPUs (Intel Xeon).", "r²SCAN Fermi sheets at 295 K, with their orbits in a magnetic field, in our DFT code (5 atoms): 41 s on 16 vCPUs (AMD EPYC).", "r²SCAN Fermi sheets at 0 K, with their orbits in a magnetic field, in our DFT code, 2 runs (5 atoms): 8 to 35 s each on 16 vCPUs (AMD EPYC, AMD EPYC 9755).", "PBEsol Fermi sheets at 295 K, with their orbits in a magnetic field, in our DFT code (5 atoms): 33 s on 16 vCPUs (AMD EPYC).", "LAK Fermi sheets at 295 K, with their orbits in a magnetic field, in our DFT code (5 atoms): 53 s on 16 vCPUs (AMD EPYC 9755).", "HSE06 Fermi sheets at 295 K, with their orbits in a magnetic field, in our DFT code (5 atoms): 56 s on 16 vCPUs (Intel Xeon).", "r²SCAN with spin–orbit coupling Fermi sheets at 295 K, with their orbits in a magnetic field, in our DFT code (5 atoms): 78 s on 16 vCPUs (Intel Xeon).", "r²SCAN phonons and their Hall coefficient, in our DFT code (5 atoms): 890 s on 32 vCPUs (AMD EPYC)."]}